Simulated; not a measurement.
{"formula": "CsPuF4", "space_group": "Pnma", "property": "magnetic ground state among collinear orders", "method": {"name": "r²SCAN+U (U = 1 eV on Pu)", "program": "dft", "known_error": "Our tests don't give its error for the magnetic order of a compound of Np or Pu, and it can choose the wrong order, or give one to a crystal that really has none."}, "notes": ["The moments are spins alone, and a site's is that within a sphere whose radius is about 0.4 of its atom's shortest bond.", "The values with spin–orbit coupling rest on a further run, with no atom moved and the spins started along c. All the others leave it out. A small change in an actinide's spin doesn't show that the coupling matters little.", "The moments on plutonium are the spins alone, without the orbital moment, which opposes the spin and is usually as large or larger. The real moments on plutonium, and their order, may be quite different, or they may vanish. With five 5f electrons plutonium's real moment is about 1 μB at most, and with six it is zero, so a larger spin here doesn't mean a larger real moment."], "caution": "Some of these results are doubtful; see the notes after them.", "structure": {"cell": {"a": 6.605, "b": 3.831, "c": 16.712}, "sites": [["Cs", "4c", 0.2281, 0.25, 0.1954], ["Pu", "4c", 0.2524, 0.25, 0.945], ["F", "4c", 0.1096, 0.25, 0.8206], ["F", "4c", 0.1145, 0.25, 0.3793], ["F", "4c", 0.1299, 0.25, 0.5388], ["F", "4c", 0.482, 0.25, 0.4491]], "relaxed_in": "r²SCAN+U (U = 1 eV on Pu)", "starting_structure": "a calculated one from the Alexandria database"}, "values": {"magnetic_order": "ferromagnetic", "kind_of_order_is_decided_in_this_method": false, "net_moment_μB_per_formula_unit": 5.0, "magnetisation_T": 0.55, "site_moments_μB": {"Pu": 4.38}, "with_spin_orbit": {"sizes_of_spin_moments_μB": {"Pu": 4.22}, "net_spin_moment_μB_per_formula_unit": 4.85}, "without_it_on_the_same_k_points": {"sizes_of_spin_moments_μB": {"Pu": 4.38}, "net_spin_moment_μB_per_formula_unit": 5.0}, "list_of_orders": [{"order": "spins opposed in all of the Pu–Pu pairs at 3.83 Å, half at 4.21 Å and half at 7.31 Å", "energy_meV_per_magnetic_atom": -0.6}, {"order": "spins opposed in all of the Pu–Pu pairs at 3.83 Å, half at 4.21 Å and all at 7.31 Å", "energy_meV_per_magnetic_atom": -0.6}, {"order": "spins opposed in all of the Pu–Pu pairs at 3.83 Å, half at 4.21 Å and none at 7.31 Å", "energy_meV_per_magnetic_atom": -0.6}, {"order": "parallel spins", "energy_meV_per_magnetic_atom": 0}]}, "ground_state": {"method": "r²SCAN+U", "program": "dft", "energy_above_hull_meV_per_atom": 13}, "notes_on_the_results": {"notes": ["By their coarse meshes of k-points, the list's energies can be several meV off.", "The lowest orders that were compared lie within 1 meV per magnetic atom of each other, so in this method the crystal would order only below about 10 K, if at all, unless other pairs of spins couple more strongly.", "The magnetic order is undecided, since the lowest states are too close to rank with confidence. One of them has opposed spins and no net moment, and the values are for another.", "No state is clearly lower than this one, of those found from 11 collinear starts. The list's distances and energies, per Pu, are from rougher runs with fewer k-points, on the structure relaxed from parallel spins. With the full k-points, and relaxed only where that promised a gain, the best other state lies 0.6 meV per Pu lower. That is so slight that parallel spins are shown by convention. The best other state turns over less often than the simplest orders do, as with two layers up and two down, or unevenly, as with one spin in four. Against parallel spins, the lowest of the simplest lies at 0.0 meV per Pu with the full k-points. The list leaves out further states, from +0.1 up.", "The electrons with a U may settle in several states, and this is the lowest that a search found in this cell."]}}